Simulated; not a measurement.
{"formula": "PdPt6Cu5", "space_group": "P2/m", "property": "optical response and colour of a metal", "method": {"name": "r²SCAN", "program": "dft", "known_error": "In our tests on 21 metals, its reflectance near 633 nm missed the measured one by 4 percentage points in the median, but by 19 to 28 in copper, TiN and AuAl₂, and in an earlier test by 38 in VN."}, "notes": ["The spectrum is that of independent particles, without local fields or spin–orbit coupling. The free electrons' damping isn't calculated, but taken as 0.1 eV. The transitions between bands are smeared by 0.1 eV, and their lifetimes, which would smooth peaks and dips, are left out.", "A reflectance is a flat surface's at normal incidence, and the colour is that of its mirror reflection in daylight. They and ε are means over polarisations. The film is free-standing and has that mean ε, and the sunlight is AM1.5G. The sphere is far smaller than the wavelength, and a value for a range is a mean over photon energy.", "r²SCAN puts the filled d bands of Cu too high, so any transitions from them begin too low, in a true metal by some tenths of an eV.", "The lowest plasmon is taken as the first energy at which ε₁ rises through zero with an ε₂ under 2, or under 5 if that zero is sharp."], "values": {"unscreened_plasma_energy_of_free_electrons_eV": 5.16, "least_unscreened_plasma_energy_over_polarisations_eV": 4.24, "polarisation_of_plasmon_and_onset": "in the direction in which the crystal conducts best", "lowest_plasmon_eV": null, "interband_onset_eV": null, "reflectance_percent": {"450 nm": 59, "550 nm": 67, "633 nm": 71, "650 nm": 72}, "permittivity_at_633_nm": {"ε1": -15, "ε2": 18}, "interband_ε2": {"0.5 eV": 122, "0.75 eV": 60, "1 eV": 42, "1.25 eV": 34, "1.5 eV": 28, "2 eV": 18, "3 eV": 11, "5 eV": 4.6}, "plasmonic_quality_−ε1/ε2_at_633_nm": 0.8, "colour_CIELAB": {"L*": 86, "a*": 0, "b*": 7, "C*": 7}, "sunlight_absorbed_by_an_opaque_piece_percent": 27, "daylight_through_a_10_nm_film_percent": 24, "width_of_hyperbolic_range_eV": 0.0, "absorption_of_a_small_sphere_in_water_um2_per_um3": {"400 to 700 nm": 17, "700 to 1350 nm": 3.1}, "mean_interband_ε2_from_800_to_2500_nm": 50}, "structure": {"cell": {"a": 4.612, "b": 5.449, "c": 6.596, "beta": 92.13}, "sites": [["Pd", "1a", 0, 0, 0], ["Pt", "2j", 0.5, 0.2546, 0], ["Pt", "4o", 0.1764, 0.2519, 0.3391], ["Cu", "1b", 0, 0.5, 0], ["Cu", "2m", 0.3288, 0, 0.6673], ["Cu", "2n", 0.3261, 0.5, 0.6684]], "relaxed_in": "r²SCAN", "starting_structure": "a calculated one from the Alexandria database"}, "ground_state": {"method": "r²SCAN", "program": "dft", "energy_above_hull_meV_per_atom": 35, "magnetic_order": "none"}, "notes_on_the_results": {"notes": ["The free electrons' plasma energy is 5.16 eV (5.8 at 35° from c, 5.3 along b and 4.2 at 37° from a). The plasmon is given for light polarised in the direction in which the crystal conducts best. That polarisation's ε₁ first rises through zero at 5.51 eV, but with an ε₂ of 4.6 that is too damped to count as a plasmon. With such a loss a zero counts only if its width is under a fifth of its energy, and this one's width is 5.29 eV. That polarisation has no plasmon up to 24 eV.", "Up to 8 eV, the mean ε₂ of the transitions between bands has a local peak of 5.8 at 6.0 eV. For light polarised in the direction in which the crystal conducts best, the ε₂ of the transitions between bands is already over 1 at 0.3 eV, the lowest energy that is looked at, so no onset is given.", "At 633 nm, depending on the polarisation, the reflectance runs from 67 to 74%, a contrast of 7 points.", "Between 0.5 and 5 eV, a small sphere of it in water absorbs with its most prominent peak at 4.92 eV, where its cross-section for each volume is 97 μm² per μm³ and ε is −1.8 + 4.5i for the polarisation that absorbs most. The sphere's plasmon needs ε₁ near −3.5 and a small ε₂.", "From 6.37 eV to 7.37 eV, ε₁ is negative for one polarisation and positive for another, and that is the widest of several such stretches. But to count as hyperbolic it has to be larger in size than ε₂ in both, and no such range is 0.05 eV wide. Within that stretch it comes nearest at 7.14 eV, where ε is −0.29 + 3.6i at 33° from c and 0.30 + 3.7i at 35° from a."]}, "run_times": {"this_property": ["r²SCAN single point with independent-particle optics (12 atoms, 350 k-points, 175-point k-mesh for the optics, 202 bands, k·p interpolation between the k-points): 74 s on 16 vCPUs (AMD EPYC)."]}}